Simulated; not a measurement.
{"formula": "Rh6ZnAs4", "space_group": "P-6m2", "property": "plasma frequency and Fermi velocity", "method": {"name": "r²SCAN", "program": "The DFT code and BoltzTraP2 26.3.1", "known_error": "In our tests on 28 metals, its plasma frequencies missed the measured ones by 13% in the median and were mostly too high, most of all in the magnets Fe and FeSn, at 1.7 and 2.6 times the measured."}, "notes": ["BoltzTraP2 interpolated the bands from 4560 irreducible k-points. The sums over the Fermi surface are at 300 K, without spin–orbit coupling. The plasma frequency is Drude's, unscreened. All electrons are taken to have one mean free path λ, which isn't calculated. Correlations that make electrons heavier are left out."], "structure": {"cell": {"a": 7.394, "c": 3.484}, "sites": [["Rh", "3j", 0.5327, 0.4673, 0], ["Rh", "3k", 0.1817, 0.8183, 0.5], ["Zn", "1a", 0, 0, 0], ["As", "1c", "1/3", "2/3", 0], ["As", "3k", 0.8112, 0.1888, 0.5]], "relaxed_in": "r²SCAN", "starting_structure": "a calculated one from the Alexandria database"}, "values": {"plasma_frequency_eV": 2.7, "rms_fermi_velocity_1e5_m_per_s": 3.18, "resistivity_times_mean_free_path_1e-16_ohm_m2": 23.9, "lowest_plasma_frequency_eV": 2.39, "highest_plasma_frequency_eV": 3.24, "resistivity_times_mean_free_path_along_best_axis_1e-16_ohm_m2": 17.0, "resistivity_times_mean_free_path_along_worst_axis_1e-16_ohm_m2": 30.0}, "ground_state": {"method": "r²SCAN", "program": "dft", "energy_above_hull_meV_per_atom": 76, "magnetic_order": "none"}, "notes_on_the_results": {"notes": ["The plasma frequency is 2.39 eV in the ab plane and 3.24 along c, with a root mean square of 2.70. On their own k-mesh, these sums have 0.42 states per eV and atom at the Fermi level.", "The resistivity times λ is 30.0 × 10⁻¹⁶ Ω m² in the ab plane and 17.0 along c, with a harmonic mean of 23.9."]}, "run_times": {"this_property": ["r²SCAN single point with band energies (11 atoms, 297 k-points, bands at 56 k-points): 24 s on 4 vCPUs (AMD EPYC).", "r²SCAN single point with band energies, 14 runs (11 atoms, 297 k-points): from 14 s (bands at 120 k-points) to 50 s (bands at 1,140 k-points) on 16 vCPUs, summing to 7.5 min.", "BoltzTraP2, band interpolation and Boltzmann transport, 5 runs (11 atoms, 6 bands): from 3 s (56 irreducible k-points) to 25 s (1,755 irreducible k-points) on 4 vCPUs (AMD EPYC), summing to 42 s.", "BoltzTraP2, band interpolation and Boltzmann transport (11 atoms, 6 bands, 4,560 irreducible k-points): 2.0 min on 32 vCPUs (Intel Xeon).", "Together these used 3.2 vCPU-hours."]}}